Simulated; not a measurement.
{"material": "P4/mmm MnAl(201) on Pm-3m CsPbF₃(110)", "family": "metals on semiconductors and insulators", "design": {"substrate": "CsPbF3", "film": "MnAl", "fit": 1}, "method": "One abrupt interface between two stoichiometric slabs in vacuum, at 0 K, with the film strained to the substrate. Indices are on the axes of each space group's standard setting. Each crystal was relaxed beforehand in r²SCAN+rVV10 in VASP. The learned potential PET-MAD ranked its faces and endings, and with D3 chose the arrangement, and but for magnetic metals and some other magnets set the film's thinning and inner displacements and each slab's far face, which DFT holds as they are. r²SCAN+rVV10 in our DFT code (PAW, 480 eV, dipole correction) relaxed up to 6 Å on each side of the interface, and the same atoms of each slab alone, for up to three pairs of endings. The values are those of the pair with the highest work of separation less the cost of its two cuts, which is the potential's less what the bare slabs gain in DFT. Band edges are those of the unstrained bulk crystals in HSE06, plus any spin–orbit shift, lined up by the atoms' potentials in each slab's middle, and followed to the interface along any field there. The spin–orbit shifts of CsPbF₃ are HSE06's own, on that build. They're how far the whole zone's edges move, against the mean potential, when the coupling is turned on.", "check_against_measurements": {"summary": "The barriers were compared with published measurements on 249 pairs, whatever face was measured and with a pair's two barriers related by its measured gap, and were 0.45 eV off for electrons and 0.53 for holes (root mean square), with the largest misses on wide gaps. Their differences between two substrates under one metal beat predicting none, though for electrons only narrowly without the gaps of over 5 eV, but those between two metals on one substrate didn't: they were 0.44 eV off against 0.38, though 70% of those measured at 0.2 eV or more had the right sign. The works were compared with those of 62 pairs, mostly from liquid drops on ceramics or glass and then raised by 28% (the median by which the solid metals' calculated surface energies exceed their liquids' measured surface tensions), and were 0.76 J/m² too high on average, most of all on nitrides, SiC and diamond, and their differences were worse than predicting none (1.04 against 0.54 J/m²). The dipole is unchecked. Where two metals' barriers were calculated to differ by 0.65 eV or more, the measured difference was typically a third of that, so a ranking of metals is the calculation's, and may not hold in real contacts. The 25 electron barriers that were calculated at 0.6 eV or less, with 1.5 eV or more for holes, were 0.5 eV too low on average. About a fifth of the library was added after this comparison: most of its magnets, ordered alloys and semimetals, every crystal of over 24 atoms, and those with Pr, Nd or a noble gas. Eleven electron barriers with those metals, seven of them Cr's, were then 0.77 eV off, or 0.43 without Cr on BN, which was 2.2 eV too low. Three more were stopped unfinished.", "properties": {"electron barrier": {"bar": "missed, with an error in a change of substrate of 0.63 eV, against a bar of 0.40 and 1.31 for predicting no change", "least_change_taken_as_resolved": "0.65 eV"}, "hole barrier": {"bar": "missed, with an error in a change of substrate of 0.80 eV, against a bar of 0.40 and 1.71 for predicting no change", "least_change_taken_as_resolved": "0.8 eV"}}, "failed": {"a barrier's change between two metals on one substrate": "an error of 0.44 eV, against a bar of 0.40 and 0.38 for predicting no change", "work of separation": "an error in a change of 1.04 J/m², against a bar of 0.45 and 0.54 for predicting no change"}}, "known_limit": "Against measurements of liquid metals on crystals with a gap, this method's works of separation did worse than predicting no change. They are those of ideal, clean faces, and can be many times the measured ones, above all on diamond, SiC and nitrides.", "warnings": ["r²SCAN often makes a magnetic metal's moments too large, as it may MnAl's.", "Nothing tests how far the two crystals would react in time, or whether this interface could be grown. Other faces, endings or oxygen contents can give very different values."], "caution": "Some of these results are doubtful; see the notes after them.", "substrate": {"formula": "CsPbF3", "space_group": "Pm-3m", "lattice_lengths_A": [4.801, 4.801, 4.801], "face": "(110)", "cells_in_the_ending": 1, "outer_planes_before_relaxing": "F, CsPbF at 1.7 Å (the cut goes through a plane of F₂, and leaves it partly filled, with F)", "on_the_relaxed_bare_face": "each element's outermost atom lies at a depth of 0.0 Å for F, 0.7 Å for Pb and 1.0 Å for Cs", "hse06_gap_eV": 2.59, "r2scan_rvv10_gap_without_spin_orbit_coupling_eV": 3.04, "spin_orbit_coupling_included": true, "bare_ionisation_energy_eV": 4.83, "bare_electron_affinity_eV": 2.24}, "film": {"formula": "MnAl", "space_group": "P4/mmm", "lattice_lengths_A": [2.79, 2.79, 3.52], "face": "(201)", "cells_in_the_ending": 1, "outer_planes_before_relaxing": "Mn, Al at 0.6 Å, Mn at 1.3 Å, Al at 1.9 Å", "on_the_relaxed_bare_face": "each element's outermost atom lies at a depth of 0.0 Å for Mn and 0.6 Å for Al", "note": "The lattice lengths are the unstrained crystal's, and the bare levels the strained film's.", "bare_work_function_eV": 4.25}, "fit": "3 cells of MnAl(201) on 2 of CsPbF₃(110), with [010] along [1-11], in 65.2 Å² and 114 atoms; the film is strained by +3.5% and −0.7% in the plane and −1.6% along its normal", "values": {"electron_barrier_eV": 1.9, "hole_barrier_eV": 0.69, "work_of_separation_J_per_m2": 0.84, "shortest_distance_across_A": 1.77, "interface_dipole_eV": 0.11}, "standard_errors": {}, "definitions": {"electron_barrier_eV": "The substrate's conduction edge less the Fermi level.", "hole_barrier_eV": "The Fermi level less the substrate's valence edge.", "work_of_separation_J_per_m2": "The energy to part the interface into two relaxed slabs, with the film still strained.", "shortest_distance_across_A": "The shortest distance between an atom of the substrate and one of the film.", "interface_dipole_eV": "How far joining raises the film's levels against the substrate's, from where a common vacuum level puts them."}, "search": ["the learned potential PET-MAD, with D3's dispersion, relaxed 32 placings of 2 pairs of endings, and has a work of separation of 1.20 J/m² for this one", "CsPbF₃ ends, before relaxing and in one cell of its face, in F, CsPbF at 1.7 Å (the cut goes through a plane of F₂, and leaves it partly filled, with F)", "MnAl ends, before relaxing and in one cell of its face, in Mn, Al at 0.6 Å, Mn at 1.3 Å, Al at 1.9 Å", "MnAl's (201) is (221) on the fcc-like axes that are often used for it", "the potential has no spin, and was given Cr in place of Mn", "in the search, magnetic MnAl kept its bulk's structure throughout"], "other_endings": ["in the same DFT with MnAl ending in Al, Mn at 0.6 Å, Al at 1.3 Å, Mn at 1.9 Å, which ranks 0.03 J/m² behind: electron barrier 0.95 eV, hole barrier 1.65 eV, dipole +1.21 eV and work of separation 0.81 J/m², with a bare work function of 4.40 eV for MnAl and Al–F nearest across (its joined cell's furthest atom, of F, moved 1.45 Å; less sure, for a rearranged joined cell, a rearranged bare slab, the start of a reaction or of mixing and a slab that may have changed form)"], "bonding": "shortest distance across 1.77 Å (Al–F, the film's atom first); contacts within 1.17 times their covalent radii and 0.7 Å of both atoms' shortest: Al–F 1.5 per nm² at 1.77 Å, Mn–F 6.1 per nm² at 2.00–2.07 Å, Mn–Pb 3.1 per nm² at 2.83–2.85 Å", "magnetism": ["bulk MnAl is antiferromagnetic, with 3.1 µB on Mn, which came lowest from 6 collinear starts in VASP's r²SCAN before it was relaxed, by 30 meV for each magnetic atom; longer and non-collinear orders weren't tried, and the real crystal's may differ", "in our DFT code's spheres, which differ from VASP's, its magnetic atoms nearest the interface have 3.4 to 3.6 µB on Mn, against 3.9 µB on Mn at the bare face; inside the slab they have 3.2 µB on Mn", "MnAl's cells are counted as magnetic ones, and its slab's moments needn't cancel", "with spins started as in the bulk, the joined cell has 13.3 µB, and its parts 12.4"], "moments_of_the_structures_atoms_bohr_magnetons": [-0.0, -0.0, 0.0, -0.0, -0.0, -0.0, 0.0, 0.0, -0.0, 0.0, 0.0, 0.0, 0.0, 0.0, 0.0, 0.0, 0.0, 0.0, 0.0, 0.0, 0.0, -0.0, 0.0, 0.0, 0.0, 0.0, -0.0, 0.0, 0.0, 0.01, -0.0, -0.0, -0.0, -0.0, -0.0, -0.0, 0.0, 0.0, -0.0, 0.0, -0.0, 0.0, 0.0, 0.0, 0.0, 0.0, -0.0, 0.0, 0.0, 0.0, 0.0, 0.0, 0.0, 0.0, 0.0, 0.0, 0.0, 0.0, 0.08, 0.09, -0.01, 3.68, -0.03, -3.3, -0.01, 3.2, -0.0, -3.2, -0.0, 3.22, -0.0, -3.19, 0.0, 3.42, 0.0, -3.67, -0.01, 3.65, -0.01, 3.68, -0.03, -3.31, -0.01, 3.2, -0.0, -3.2, -0.01, 3.18, 0.0, -3.18, -0.0, 3.34, -0.01, -3.42, -0.01, 3.43, -0.01, 3.68, -0.03, -3.3, -0.01, 3.2, -0.0, -3.2, -0.0, 3.22, -0.0, -3.19, 0.0, 3.37, 0.0, -3.37, 0.0, 3.5], "structure": {"cell_A": [[4.801, 6.79, 0.0], [-4.801, 6.79, 0.0], [0.0, 0.0, 44.8]], "symbols": "F Cs Pb F F F Cs Pb F F F Cs Pb F F F Cs Pb F F F Cs Pb F F F Cs Pb F F F Cs Pb F F F Cs Pb F F F Cs Pb F F F Cs Pb F F F Cs Pb F F F Cs Pb F F Al Mn Al Mn Al Mn Al Mn Al Mn Al Mn Al Mn Al Mn Al Mn Al Mn Al Mn Al Mn Al Mn Al Mn Al Mn Al Mn Al Mn Al Mn Al Mn Al Mn Al Mn Al Mn Al Mn Al Mn Al Mn Al Mn Al Mn", "substrate_atoms": 60, "positions_from_the_learned_potential_A": [[-2.4, 9.16, 6.72], [-0.0, 3.56, 7.74], [-2.41, 7.04, 7.45], [0.0, 0.37, 7.83], [2.39, 5.19, 9.16], [-2.4, 8.14, 9.37], [0.0, 0.02, 10.89], [2.41, 3.43, 10.84], [0.02, 3.49, 11.05], [-2.4, 8.49, 12.53], [2.4, 5.09, 12.53], [0.0, 3.4, 14.22], [-2.4, 6.79, 14.22], [0.0, 0.0, 14.22], [2.4, 5.09, 15.92], [-2.4, 8.49, 15.92], [0.0, 0.0, 17.62], [2.4, 3.4, 17.62], [0.0, 3.4, 17.62], [-2.4, 8.49, 19.32], [2.4, 5.09, 19.32], [0.01, 3.46, 20.82], [-2.38, 6.76, 21.02], [-0.04, 0.35, 20.98], [3.05, 5.07, 22.85], [-1.8, 8.51, 22.94], [-0.34, 0.73, 24.04], [-1.89, 10.22, 24.4], [0.77, 3.39, 23.97], [1.34, 6.16, 26.96], [2.4, 9.16, 6.72], [-0.0, 10.35, 7.74], [2.4, 7.04, 7.45], [0.0, 7.16, 7.83], [-2.42, 5.19, 9.16], [2.4, 8.14, 9.37], [0.0, 6.81, 10.89], [-2.39, 3.43, 10.84], [0.02, 10.28, 11.05], [2.4, 8.49, 12.53], [-2.4, 5.09, 12.53], [-0.0, 10.19, 14.22], [2.4, 6.79, 14.22], [0.0, 6.79, 14.22], [-2.4, 5.09, 15.92], [2.4, 8.49, 15.92], [0.0, 6.79, 17.62], [-2.4, 3.4, 17.62], [-0.0, 10.19, 17.62], [2.4, 8.49, 19.32], [-2.4, 5.09, 19.32], [0.33, 10.06, 21.12], [2.38, 6.77, 21.02], [-0.04, 6.61, 20.69], [-2.22, 4.82, 22.3], [1.83, 8.11, 22.87], [-0.3, 6.07, 24.13], [1.64, 9.53, 26.38], [-1.38, 8.06, 25.93], [-3.13, 6.03, 25.85], [-2.34, 5.44, 38.08], [0.28, 5.29, 37.44], [1.3, 2.87, 36.8], [-2.49, 7.25, 36.16], [-1.47, 4.83, 35.52], [1.15, 4.68, 34.88], [-2.64, 9.05, 34.25], [-1.62, 6.63, 33.61], [-0.6, 4.21, 32.97], [2.02, 4.06, 32.33], [-3.37, 6.17, 31.69], [-0.75, 6.02, 31.05], [0.27, 3.6, 30.42], [-1.92, 10.24, 29.78], [-2.5, 5.56, 29.14], [0.12, 5.4, 28.5], [1.14, 2.99, 27.86], [-2.65, 7.36, 27.23], [0.86, 9.97, 38.08], [-1.32, 3.03, 37.44], [-0.31, 0.61, 36.8], [0.71, 11.77, 36.16], [1.73, 9.36, 35.52], [-0.45, 2.41, 34.88], [-4.24, 6.78, 34.25], [1.58, 11.16, 33.61], [2.6, 8.74, 32.97], [0.42, 1.8, 32.33], [-0.17, 10.7, 31.69], [-2.35, 3.75, 31.05], [3.47, 8.13, 30.42], [-3.52, 7.97, 29.78], [0.7, 10.08, 29.14], [-1.48, 3.14, 28.5], [-0.46, 0.72, 27.86], [0.55, 11.89, 27.23], [-0.74, 7.71, 38.08], [1.88, 7.55, 37.44], [2.9, 5.14, 36.8], [-0.89, 9.51, 36.16], [0.13, 7.09, 35.52], [2.75, 6.94, 34.88], [-1.04, 11.31, 34.25], [-0.02, 8.89, 33.61], [1.0, 6.48, 32.97], [3.62, 6.32, 32.33], [-1.77, 8.43, 31.69], [0.85, 8.28, 31.05], [1.87, 5.86, 30.42], [-0.32, 12.5, 29.78], [-0.9, 7.82, 29.14], [1.72, 7.67, 28.5], [2.74, 5.25, 27.86], [-1.05, 9.62, 27.23]], "relaxed_positions_A": [[-2.4, 9.16, 6.72], [-0.0, 3.56, 7.74], [-2.41, 7.04, 7.45], [0.0, 0.37, 7.83], [2.39, 5.19, 9.16], [-2.4, 8.14, 9.37], [0.0, 0.02, 10.89], [2.41, 3.43, 10.84], [0.02, 3.49, 11.05], [-2.4, 8.49, 12.53], [2.4, 5.09, 12.53], [0.0, 3.4, 14.22], [-2.4, 6.79, 14.22], [0.0, 0.0, 14.22], [2.4, 5.09, 15.92], [-2.4, 8.49, 15.92], [0.0, 0.0, 17.62], [2.4, 3.4, 17.62], [0.0, 3.4, 17.62], [-2.4, 8.49, 19.32], [2.4, 5.09, 19.32], [0.0, 3.44, 20.82], [-2.42, 6.75, 21.02], [-0.16, 0.39, 20.92], [3.13, 4.95, 22.64], [-1.76, 8.56, 22.82], [-0.3, 0.66, 24.0], [-1.85, 10.24, 24.28], [0.82, 3.4, 23.88], [2.6, 5.66, 25.84], [2.4, 9.16, 6.72], [-0.0, 10.35, 7.74], [2.4, 7.04, 7.45], [0.0, 7.16, 7.83], [-2.42, 5.19, 9.16], [2.4, 8.14, 9.37], [0.0, 6.81, 10.89], [-2.39, 3.43, 10.84], [0.02, 10.28, 11.05], [2.4, 8.49, 12.53], [-2.4, 5.09, 12.53], [0.0, 10.19, 14.22], [2.4, 6.79, 14.22], [0.0, 6.79, 14.22], [-2.4, 5.09, 15.92], [2.4, 8.49, 15.92], [0.0, 6.79, 17.62], [-2.4, 3.4, 17.62], [0.0, 10.19, 17.62], [2.4, 8.49, 19.32], [-2.4, 5.09, 19.32], [0.3, 10.07, 20.99], [2.34, 6.78, 21.0], [-0.14, 6.7, 20.65], [-2.13, 4.88, 22.33], [1.89, 8.12, 22.88], [-0.14, 6.21, 24.14], [1.95, 9.33, 26.52], [-1.32, 8.21, 26.01], [-3.23, 6.1, 25.94], [-2.05, 5.38, 38.38], [0.57, 5.23, 37.75], [1.58, 2.81, 37.11], [-2.2, 7.18, 36.47], [-1.18, 4.76, 35.83], [1.44, 4.61, 35.19], [-2.35, 8.98, 34.55], [-1.33, 6.57, 33.92], [-0.31, 4.15, 33.28], [2.27, 4.02, 32.61], [-3.13, 6.13, 31.96], [-0.51, 5.97, 31.35], [0.5, 3.57, 30.68], [-1.71, 10.22, 29.99], [-2.3, 5.53, 29.41], [0.29, 5.43, 28.71], [1.22, 3.06, 28.06], [-2.5, 7.33, 27.4], [1.15, 9.91, 38.38], [-1.03, 2.96, 37.75], [-0.02, 0.54, 37.11], [1.0, 11.71, 36.47], [2.02, 9.29, 35.83], [-0.16, 2.35, 35.19], [-3.95, 6.72, 34.55], [1.87, 11.09, 33.92], [2.89, 8.68, 33.28], [0.67, 1.75, 32.62], [0.08, 10.66, 31.96], [-2.1, 3.71, 31.36], [3.69, 8.1, 30.71], [-3.32, 7.97, 30.01], [0.93, 10.05, 29.4], [-1.3, 3.16, 28.81], [-0.39, 0.82, 28.13], [0.73, 11.85, 27.43], [-0.45, 7.64, 38.38], [2.17, 7.49, 37.75], [3.18, 5.07, 37.11], [-0.6, 9.44, 36.47], [0.42, 7.03, 35.83], [3.04, 6.87, 35.19], [-0.75, 11.25, 34.55], [0.27, 8.83, 33.92], [1.29, 6.41, 33.28], [3.88, 6.27, 32.61], [-1.53, 8.39, 31.97], [1.08, 8.25, 31.36], [2.09, 5.83, 30.68], [-0.16, 12.49, 29.95], [-0.68, 7.79, 29.43], [1.91, 7.64, 28.81], [2.74, 5.4, 27.59], [-0.84, 9.61, 27.45]], "largest_force_eV_per_A": 0.059}, "notes_on_the_results": {"warnings": ["CsPbF₃'s bare levels, and so the dipole, are those of its partly filled plane, and may be far from a real surface's. So may the line-up, where the crystals hardly bond.", "The MnAl that is made as a ferromagnet has extra Mn (Fang et al., Sci. Rep. 8, 2525), which this crystal lacks.", "The joined cell has rearranged, moving an atom of F in CsPbF₃ by 2.9 Å, and another search could end elsewhere.", "The crystals have begun to react or mix, and the values include that. These atoms have lost at least half of their shortest bonds to their own crystal, and are bonded to the other: 1 Pb of CsPbF₃ (from F to Mn) and 2 F of CsPbF₃ (from Pb to Mn).", "Alone, the slab of CsPbF₃ has rearranged, moving an atom of F by 1.3 Å. Its bare levels are that slab's, and the work is measured against it.", "In the joined cell, through much of the slab of CsPbF₃, some distances between neighbours have changed by about 0.5 Å beyond any strain, so it may no longer have the structure that is named.", "The comparison with measurements had no search of the whole zone, and took every spin–orbit shift from r²SCAN, so it doesn't test how the edges of CsPbF₃ are found here."]}, "run_times": ["structure search with the learned potential PET-MAD and D3 (114 atoms): 478 s on 16 vCPUs (AMD EPYC).", "r²SCAN+rVV10 potentials and edges of a bulk crystal in our DFT code (5 atoms): 5 s on 16 vCPUs (AMD EPYC).", "HSE06 band edges of a bulk crystal in our DFT code (5 atoms): 5 s on 16 vCPUs (AMD EPYC).", "r²SCAN+rVV10 relaxation of a slab in our DFT code, 6 runs (54 to 114 atoms): 57 to 1,335 s each on 16 vCPUs (AMD EPYC, Intel Xeon).", "r²SCAN+rVV10 single point of a slab in our DFT code, 2 runs (114 atoms): 235 to 645 s each on 60 vCPUs (AMD EPYC, Intel Xeon).", "r²SCAN+rVV10 single point of a slab in our DFT code, 3 runs (54 to 60 atoms): 53 to 69 s each on 16 vCPUs (AMD EPYC, Intel Xeon).", "HSE06 band edges of CsPbF₃, at listed points and over the zone, in our DFT code (5 atoms): 9 s on 16 vCPUs (AMD EPYC).", "HSE06 band edges of CsPbF₃ over the zone, without and with spin–orbit coupling, each started from r²SCAN, in our DFT code (5 atoms): 24 s on 16 vCPUs (Intel Xeon)."]}